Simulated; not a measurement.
{"formula": "Rb2ScInTe4", "space_group": "I-42m", "property": "relaxed structure and formation energy", "method": {"name": "r²SCAN+rVV10", "program": "dft"}, "notes": ["A learned potential took the relaxation's first steps, and DFT finished it. No distortion of lower symmetry was looked for, except any that an order of spins or orbitals brings, so the crystal may be unstable against one.", "The values with spin–orbit coupling rest on a further run, with no atom moved. All the others leave it out.", "The hull is built from a list of measured and predicted phases of these elements, in the same method. Most of those were relaxed by a learned potential and then loosely by DFT, which in a few left the potential's cell as it was.", "In our tests the cohesive energies of 22 transition metals missed by 0.4 eV per atom on average, and a compound carries its elements' errors in proportion.", "The formation energy is relative to bcc Rb, hcp Sc (ferromagnetic in r²SCAN+rVV10, unlike the real metal; the moments lower that metal by about 40 meV per Sc atom), fcc In and trigonal Te.", "Our list of phases has no other structure of this formula, so none was compared.", "The gap in r²SCAN+rVV10 is typically 20 to 30% too narrow, by our tests."], "values": {"formation_energy_eV_per_atom": -1.121, "energy_above_hull_meV_per_atom": 64, "cohesive_energy_eV_per_atom": 3.44, "band_gap_eV": 2.18, "gap_is_direct": true, "least_direct_gap_eV": 2.18, "density_g_per_cm3": 4.86, "volume_Å3_per_atom": 35.94, "magnetic_order": "none", "formation_energy_with_spin_orbit_eV_per_atom": -1.116, "band_gap_with_spin_orbit_eV": 2.1, "least_direct_gap_with_spin_orbit_eV": 2.1, "dimensions_of_bonding": 3, "is_polar": false, "nearest_neighbours_Å": {"In–Te": 2.82, "Sc–Te": 2.82, "Rb–Rb": 3.64}, "neighbours": {"Rb": "2 Rb at 3.64 Å and 8 Te at 3.76 Å", "Sc": "4 Te at 2.82 Å [ScTe₄ tetrahedron, angles 100 to 115°]", "In": "4 Te at 2.82 Å [InTe₄ tetrahedron, angles 99 to 115°]", "Te": "1 Sc at 2.82 Å, 1 In at 2.82 Å (Sc–Te–In 81°) and 4 Rb at 3.76 Å"}, "shortest_distances_of_other_pairs_Å": {"Sc–In": 3.64}, "lowest_mixture_of_other_formulas": [{"formula": "RbInTe2", "space_group": "I4/mcm", "share_of_atoms": 0.5, "formation_energy_eV_per_atom": -0.895, "structure_is_from": "the Materials Project"}, {"formula": "RbScTe2", "space_group": "R-3m", "share_of_atoms": 0.5, "formation_energy_eV_per_atom": -1.474, "structure_is_by_analogy": true}], "energy_above_that_mixture_meV_per_atom": 64}, "structure": {"cell": {"a": 8.881, "c": 7.29}, "sites": [["Rb", "4c", 0, 0.5, 0], ["Sc", "2a", 0, 0, 0], ["In", "2b", 0, 0, 0.5], ["Te", "8i", 0.1713, 0.1713, 0.2497]], "relaxed_in": "r²SCAN+rVV10", "before_relaxation": {"source": "a calculated one from the Alexandria database", "space_group": "I-42m", "cell": {"a": 9.073, "c": 7.395}, "sites": [["Rb", "4c", 0, 0.5, 0], ["Sc", "2a", 0, 0, 0], ["In", "2b", 0, 0, 0.5], ["Te", "8i", 0.1686, 0.1686, 0.2482]]}}, "notes_on_the_results": {"notes": ["Through its 4 Te, Sc shares edges with 2 In. Through its 4 Te, In shares edges with 2 Sc. That count leaves out Rb.", "No moments survive from a start with parallel spins.", "The band gap is direct, at the zone-boundary point k = (1, 0, 0). The conduction bands are as low at Γ, to within 0.01 eV. Here k is in the reciprocal axes of the conventional cell."], "on_the_method": {"known_error": "On compounds with a large volume per atom in our tests, it missed measured formation enthalpies by 0.06 eV per atom and volumes by 1.7% on average. Its competing phases and elements may have used any of our builds. Put on one zero, their energies agreed within 0.13 meV per atom in nine of ten, but about one magnetic run in fifty ended in another state."}}, "run_times": {"relaxation_and_ground_state": ["The learned potential PET-MAD, first guess at the structure, which DFT may not use (8 atoms): 13 s on 4 vCPUs (AMD EPYC).", "r²SCAN+rVV10 single point, 2 runs (8 atoms): 10 s (3×3×3 k-mesh) and 22 s (32 k-points, spin-polarised) on 4 vCPUs (Intel Xeon).", "r²SCAN+rVV10 relaxation (8 atoms, 32 k-points, 6 steps): 28 s on 4 vCPUs (Intel Xeon).", "r²SCAN+rVV10 relaxation (8 atoms, 5×5×5 k-mesh, 2 steps): 7 s on 16 vCPUs (Intel Xeon).", "r²SCAN+rVV10 single point with band energies, 2 runs (8 atoms, 32 k-points): 19 s (bands at 6 k-points) and 23 s (bands at 37 k-points) on 4 vCPUs (Intel Xeon).", "r²SCAN+rVV10+SOC single point with band energies (8 atoms, 3×3×3 k-mesh, bands at 9 k-points): 10 s on 16 vCPUs (Intel Xeon).", "Together these used 12 vCPU-minutes."]}}